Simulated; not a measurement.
{"material": "amorphous Si₇₈Al₂₂ oxynitride with 76% N", "nominal_atomic_percent": {"Al": 9.28, "N": 43.93, "O": 13.87, "Si": 32.92}, "how_its_cells_were_made": "The learned potential PET-MAD-S 1.6 cooled 6 melts of about 102 atoms (starting temperature 3800 to 4200 K) at 84 to 92 K/ps, with its pressure corrected to DFT's, to 45% of their starting temperature, and then to 300 K in a few ps. VASP, in r²SCAN+rVV10 without spin, then relaxed each glass's atoms and volume at 0 K. Springs kept the hot anions from pairing. So fast a quench leaves more disorder than a real glass has, and the composition may really crystallise or unmix.", "cell": "Number 3 of 6. One cell's values scatter about the glass's.", "atoms_in_the_cell": {"Al": 10, "N": 44, "O": 15, "Si": 33}, "structure": {"method": "A learned potential's quench, last relaxed in r²SCAN+rVV10 by our DFT code.", "cubic_cell_side_angstrom": 10.475, "positions_angstrom": {"Al": [[9.08, 5.31, 9.96], [3.21, 1.7, 4.74], [4.35, 3.25, 8.39], [9.68, 2.94, 8.66], [4.82, 6.17, 7.36], [7.07, 3.72, 7.38], [9.65, 3.73, 4.2], [3.67, 6.26, 4.35], [4.35, 7.54, 9.99], [8.14, 10.42, 8.95]], "N": [[4.94, 1.11, 10.31], [10.06, 1.67, 2.09], [10.2, 9.18, 1.27], [8.94, 7.09, 10.23], [8.31, 10.05, 3.09], [9.72, 5.05, 5.45], [2.42, 9.29, 2.39], [7.57, 7.96, 2.04], [1.87, 5.27, 9.91], [9.54, 1.28, 9.66], [8.95, 10.3, 6.25], [6.51, 9.07, 4.77], [2.97, 10.38, 5.1], [4.79, 2.51, 4.39], [0.64, 3.43, 7.69], [3.75, 10.27, 7.73], [6.15, 4.55, 3.04], [1.16, 5.59, 1.76], [3.38, 4.75, 3.32], [1.83, 6.4, 4.6], [1.15, 0.68, 7.57], [3.55, 7.23, 1.12], [4.73, 9.28, 9.67], [5.46, 7.9, 6.98], [7.39, 2.57, 1.07], [1.11, 6.06, 7.3], [6.03, 6.9, 10.18], [9.37, 2.0, 4.64], [5.56, 2.66, 7.24], [2.15, 1.42, 3.27], [5.37, 9.51, 1.97], [1.88, 0.06, 10.18], [7.51, 5.18, 0.55], [1.35, 8.8, 6.45], [0.25, 10.04, 4.14], [7.41, 6.52, 4.89], [8.42, 2.48, 7.43], [5.29, 3.82, 9.91], [9.84, 7.68, 5.83], [6.77, 10.03, 7.7], [1.3, 7.9, 10.39], [3.58, 6.89, 8.53], [5.11, 5.92, 5.44], [9.91, 3.73, 0.05]], "O": [[4.68, 2.76, 1.79], [6.95, 3.82, 5.49], [0.84, 3.73, 3.49], [7.29, 10.12, 10.46], [9.9, 9.4, 9.03], [7.01, 1.18, 5.51], [1.76, 2.99, 1.09], [2.57, 2.53, 6.1], [2.99, 2.13, 8.74], [9.63, 7.25, 3.34], [9.14, 4.89, 8.23], [4.38, 7.73, 3.69], [3.52, 4.62, 7.65], [6.4, 5.25, 8.12], [8.75, 4.33, 2.84]], "Si": [[9.53, 0.72, 3.49], [7.43, 7.02, 0.64], [10.29, 9.32, 5.7], [1.73, 5.19, 3.33], [7.44, 4.13, 1.96], [0.5, 0.28, 9.12], [1.03, 4.32, 0.54], [9.11, 6.59, 4.8], [10.41, 4.86, 7.04], [3.95, 8.44, 2.29], [9.14, 2.19, 0.7], [5.71, 10.1, 0.34], [8.68, 1.54, 6.09], [2.42, 10.08, 6.68], [5.6, 2.53, 0.5], [6.06, 7.53, 5.45], [5.84, 2.44, 5.65], [6.78, 9.22, 2.99], [1.48, 9.32, 0.96], [1.06, 7.17, 5.99], [6.16, 5.25, 9.83], [3.54, 0.42, 9.39], [9.15, 8.59, 2.49], [1.93, 10.28, 3.74], [7.22, 10.01, 6.05], [1.82, 2.28, 7.46], [2.43, 5.7, 8.35], [6.45, 5.16, 4.62], [1.13, 2.37, 2.44], [2.06, 6.57, 0.64], [10.11, 8.25, 10.27], [4.64, 3.66, 3.11], [5.21, 9.31, 7.94]]}}, "density": {"method": "The volume that VASP's r²SCAN+rVV10 gave after the learned potential's quench.", "known_error": "It was 4% from the measured density (root mean square) in 45 oxide glasses and dense films.", "g_per_cm3": 2.97}, "thermal_conductivity": {"method": "Calculated by the harmonic theory of Allen and Feldman, in r²SCAN+rVV10 without spin, by our plane-wave PAW DFT code. That relaxed the cell's atoms again at its volume, to 0.003 eV/Å, and found its force constants by perturbation theory, at 500 eV and Γ. They were interpolated to 4×4×4 wavevectors, with the long-ranged forces of the Born charges. A mode's diffusivity sums its couplings to the others by the heat flux, and we gave that sum's delta function a Gaussian's standard deviation of 1.8 meV, which is four spacings of the lower half of the modes. The modes have Bose–Einstein statistics, and the structure is frozen at every temperature. Anharmonicity, the long free paths of sound waves, any electrons' heat and a film's interfaces are left out.", "known_error": "It usually reads low, and it failed its check on films. For about 55 bulk oxide glasses at room temperature, it gave a median 0.8 of the measured value, and 0.65 to 1.1 for eight in ten. About a quarter of those were measured as diffusivities, which we multiplied by our own heat capacities. For 19 oxide and nitride films the median was 0.8 too, but that range was 0.5 to 1.6, and it predicted the changes between one laboratory's films no better than assuming none. In–Zn and In–Ga–Zn oxides read 0.45 to 0.75, and no oxide of Hf or Zr could be checked. Other temperatures are nearly unchecked, and the cold values can be much lower still, as Si₃N₄'s was at 100 K.", "cautions": ["Some of these results are doubtful; see the notes after them."], "at_300_k_w_per_m_k": 1.38, "along_x_y_and_z_at_300_k_w_per_m_k": [1.37, 1.4, 1.35], "by_temperature_w_per_m_k": {"100 K": 0.514, "150 K": 0.823, "200 K": 1.06, "250 K": 1.24, "300 K": 1.38, "400 K": 1.56, "500 K": 1.67, "600 K": 1.74}, "notes_on_the_results": {"cautions": ["In this cell, halving or doubling the Gaussian changes the value at 100 K by 16%."]}}, "dielectric_response": {"method": "Perturbation theory in r²SCAN+rVV10 by our DFT code, on a shifted 2×2×2 mesh, with the ions' part from the harmonic modes at Γ. One soft mode can dominate that part in a cell.", "known_error": "These weren't themselves checked against measurements. In 356 oxide cells both constants were a median 2% above those of a method in VASP, whose static constant erred by about 25% against measured oxides. That one was 1.6 to 1.8 times too high for five of nine films with much La or Zr, and only 0.4 to 0.6 of the four highest measured constants, those of Nb₂O₅, SrTa₂O₆, LaLuO₃ and a bismuth borate.", "electronic_dielectric_constant": 3.69, "static_dielectric_constant": 7.84, "mean_born_charges_e": {"Al": 2.74, "N": -2.36, "O": -2.04, "Si": 3.24}}, "run_times": ["r²SCAN+rVV10 relaxation, perturbation theory with a field and Allen–Feldman sums in our DFT code (102 atoms): 319 s on 16 vCPUs (AMD EPYC)."]}